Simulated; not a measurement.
{"formula": "CaLaMgNbO6", "space_group": "Cm", "property": "band gap", "method": {"name": "HSE06, without phonons or spin–orbit coupling, but for the values that name the coupling", "program": "dft"}, "notes": ["Coordinates of k are in the reciprocal axes of the conventional cell."], "structure": {"cell": {"a": 9.667, "b": 5.579, "c": 5.591, "beta": 125.25}, "sites": [["Ca", "2a", 0, 0, 0], ["La", "2a", 0.4983, 0, 0.4675], ["Mg", "2a", 0.7498, 0, 0.2305], ["Nb", "2a", 0.248, 0, 0.7293], ["O", "2a", 0.0082, 0, 0.5885], ["O", "2a", 0.4931, 0, 0.8812], ["O", "4b", 0.1979, 0.2443, 0.4315], ["O", "4b", 0.3032, 0.2488, 0.0255]], "relaxed_in": "r²SCAN", "starting_structure": "a calculated one from the Alexandria database"}, "values": {"band_gap_eV": 5.17, "gap_type": "indirect", "valence_top_at": "zone-boundary point k = (1, 0, 0)", "conduction_bottom_at": "Γ", "least_direct_gap_eV": 5.22, "least_direct_gap_at": "Γ", "band_gap_with_spin_orbit_eV": 5.16}, "ground_state": {"method": "r²SCAN", "program": "dft", "energy_above_hull_meV_per_atom": 6, "band_gap_eV": 4.14, "magnetic_order": "none"}, "notes_on_the_results": {"notes": ["The gap with spin–orbit coupling is HSE06's, less the 0.01 eV that the coupling takes from the gap in r²SCAN on this structure."], "on_the_method": {"known_error": "In our tests on 35 oxides of early transition metals to which it gave over 4 eV, HSE06's gap was always wider than the measured one, mostly an edge of absorption, by 1.0 eV on average."}}, "run_times": {"this_property": ["HSE06 single point with band energies (10 atoms, 48 k-points, bands at 5 k-points): 20 s on 16 vCPUs (AMD EPYC).", "r²SCAN+SOC single point with band energies (10 atoms, 4×4×4 k-mesh, with a search for the band edges over many further k-points): 26 s on 16 vCPUs (AMD EPYC).", "Together these used 12 vCPU-minutes.", "Of these, the runs added for a study of the band edges with spin–orbit coupling (methods run: r²SCAN+SOC) used 6.9 vCPU-minutes.", "A calculation may also rest on runs that weren't added for it."]}}